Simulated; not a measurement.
{"film": "amorphous In–Ga–Zn oxide (In:Ga:Zn = 2:3:1)", "defect": "one added H", "series": "Added H atoms in amorphous In–Ga–Zn oxide (In:Ga:Zn = 2:3:1), from site to site", "method": "Plane-wave PAW DFT in our DFT code, at the one k-point (¼, ¼, ¼) and at the film's own fixed lattice. r²SCAN found the structures, with the middle of a smooth cutoff at 330 eV in the searches and then at 540 eV. HSE06, DD-PBE0 and HISS are single points at those structures, at 510 eV. DD-PBE0 has 1/ε∞ = 0.282 of exact exchange, by the film's calculated ε∞, and HISS is a double range-separated hybrid. An even number of electrons was relaxed without spin, and then tested for a lower magnetic state in r²SCAN, but in the hybrids only at saddles with a narrow gap. \"HSE06, relaxed\" is no single point, but has each structure converged again in HSE06. At each charge DFT relaxed starting structures about the site, and for a full shell that stayed there a learned potential proposed more. The lowest form at the site was taken, which needn't be the lowest in the cell. Where hops were searched, it then settled, step by step, into any lower minimum that it reaches with its electrons kept, either over less than 0.2 eV or, if that minimum is no hop away, by a way no higher than its lowest hop. Values are for the settled form unless they say otherwise. H was searched throughout one sphere, of radius 3.5 Å about an O, so its forms lie at different places. At +1 it's a hydroxyl. At −1 it was searched as H⁻ on metal, and separately as a hydroxyl beside two electrons that metals trap within 4.2 Å of the H, and a level takes the lower of those in each method unless it says otherwise. That second search mostly began by drawing two metals together as the O between them made way. It had no learned potential, hops or settling, so how fast its form arises is unknown, and charge 0 wasn't started from it. A hop moves an O or H by over 1.5 Å to another site, or changes what an H is bonded to. It keeps any trapped electrons at every minimum and saddle on its way, and in r²SCAN has a barrier back of at least 0.15 eV. Its barrier is r²SCAN's highest saddle over the start, with no zero-point energy or correction for images. Where it has several, those within 0.1 eV of that one were tested too, and some lower ones, as where its prefactor is large. Its rate adds the waiting time over any of them that lengthens the wait by a quarter or more in some method. An untested one may still be the slowest. A rate is along that one way, and counts no time in any minimum but the start. A hop's end may fall further. A single hop may be undone, so these aren't the activation energies of diffusion. Climbing-image nudged elastic bands (NEBs) ran towards the likeliest neighbouring minima. A saddle was sought at each hump, and any that converged was relaxed down both sides, until saddles, or NEBs with no hump, joined the two ends, or a few rounds had run. The lowest hops found are given, with each sort of end in turn. Rates are from harmonic transition-state theory with quantum modes and no thermal expansion, times Skodje and Truhlar's tunnelling factor for a parabolic barrier. A prefactor is one saddle's rate divided by exp(−barrier/kT), so it includes the zero-point energy, which the barrier leaves out. Every method's rate has r²SCAN's prefactor, in which any other mode within 15 cm⁻¹ of zero counts as 15. The modes are the whole cell's, at the lower cutoff. Structures and charges are r²SCAN's. In, Ga and Zn count as bonded to O within 2.65, 2.35 and 2.5 Å, and to H within 2.45, 2.2 and 2.25. A bond to O is broken or made if it passes that by 0.15 Å on both sides. Coordinates are in Å from the O, the vacant site, the H or the middle of two H.", "film's_making": "The film is modelled by 8 cubic, periodic and stoichiometric cells of 174 atoms, with no surface and no hydrogen of their own. A learned potential cooled each from a melt, at 10 K/ps from 1,900 to 700 K, at no pressure. r²SCAN relaxed the cells to zero pressure, though a cube keeps a shear stress of about 1 GPa, and aged them: it put a vacancy (neutral, and +2) or a proton at each O, or a hydride beside each metal atom, relaxed, undid that and relaxed again, and kept any form that was over 0.04 eV lower with no O–O or metal–metal bond. A wider search can still find lower ones. A sputtered or ALD film isn't made so, and its structure may differ.", "known_errors": "At 34 sites r²SCAN's search was repeated with twice the effort and another seed. Of their 50 lowest barriers, 37 stayed within 0.05 eV. The rest moved by a median of 24%, and three several-fold, mostly as the defect began in another form. At the full cutoff and with opposite finite differences, 12 hops' r²SCAN prefactors moved by 0.08 of a decade (root mean square; 20%), but the harmonic approximation itself wasn't tested. Converged again in cells eight times as large, in r²SCAN at the lower cutoff, 61 barriers moved by 0.10 eV (root mean square; 12% of their mean), and most where the defect rearranges the film widely. Nine more had saddles whose filled level lay over r²SCAN's conduction edge or within 0.3 eV of it, and at least four of those ionised. Even with their electrons kept at the defect, the nine fell by 25% on average (17% in HSE06 at those structures), and two by over 75%. At the same structures, 31 r²SCAN barriers differed in VASP by 0.05 eV (root mean square; 6%). Against the RPA at the same structures, 36 barriers of defects with H were on average 12% lower in r²SCAN, and 7 to 8% in HSE06 and DD-PBE0, while HISS's scattered by 12%. For 24 of bare vacancies, the root mean square difference was 5% in HSE06 and DD-PBE0, 10% in r²SCAN and 14% in HISS. ", "lab_check": "We found no measurement of single hops in a film, or of H⁻'s, so only H⁺'s long-range diffusion was tested. For H⁺ in crystalline In₂O₃, HSE06's diffusivity at 450 °C was 6 times the measured one, within our bar of 30 times, but its activation energy was 44% (0.21 eV) too high, which misses our bar of 25%. In amorphous InGaZnO₄, HSE06's diffusivity (a geometric mean of eight cells) was off from four measured ones by a factor of 12 (from the logarithms' root mean square), within the bar of 30, being about 12 times too low at 100 °C and 19 times too high at 400. Its activation energy was 54% (0.44 eV) over the slope through those four, which misses the bar of 25%, and the other methods' were 46 to 68% over. The search was widened after the first comparison, in which HSE06 had a factor of 14 and 61%. The four are from one study, by way of a later paper's figure, of films rich in H whose ratio we took to be 1:1:1, and don't lie on one line: deuterium's slope up to 200 °C is 0.89 eV, and H's from 300 °C is 1.29. In crystalline ZnO, where we set no bar as measured slopes disagree, HSE06's diffusivity at 300 °C was about 85 times two measured ones, which traps may lower. Models of films' anneals and transistors' drift that were built on like calculations have missed their tests against measurements.", "cell": {"atoms": "In24 Ga36 Zn12 O102", "side_Å": 12.95, "film's_density_g/cm³": 5.81}, "site": "cell 5, site 98, an O that was chosen at random, apart from its cell's others", "charges": [{"charge": "+1", "start": {"hydrogen_is": "a hydroxyl", "hydrogen": [{"nearest_O_Å": 0.973, "next_O_Å": 2.18, "between_those_O_Å": 3.03, "nearest_O's_metals": "Zn at 2.08 Å (5 O), In at 2.23 Å (6 O), In at 2.28 Å (7 O)", "Bader_charge_e": 0.61}]}, "search": "18 relaxations at neighbouring places, 27 NEBs and 31 saddles", "hops": [{"hop": "the proton moves to another O", "saddles_on_the_way": 1, "H_moves_Å": [1.52], "film's_change": {"furthest_move": "Zn by 1.40 Å", "move_over_0.5_Å": "2 Zn and 1 O", "bonds_broken": "1 Ga–O and 3 Zn–O", "bonds_made": "2 Zn–O"}, "saddle": {"its_unstable_mode_moves_most": "H", "hydrogen": [{"nearest_O_Å": 1.146, "next_O_Å": 1.26, "between_those_O_Å": 2.4, "nearest_O's_metals": "Zn at 2.09 Å (5 O), Zn at 2.16 Å (5 O), In at 2.18 Å (6 O)", "Bader_charge_e": 0.61}], "atoms_within_3.5_Å_of_the_moving_H_xyz": "H 0.00 0.00 0.00; O -0.07 -0.74 -0.87; O -0.01 0.67 1.06; Zn -0.31 -1.80 0.99; Zn 1.74 0.02 -1.60; In -1.61 0.44 -1.86; O -1.20 2.27 -0.70; Ga -0.65 2.42 1.16; O 1.51 -2.00 1.45; O 2.19 1.85 -0.71; O 0.43 1.27 -2.67; Ga 0.65 2.64 -1.31; O -1.17 -1.10 2.62; O -3.00 -0.65 0.21; In 0.40 0.41 3.09; Ga -2.52 0.00 1.89; Ga 2.78 -0.68 1.36; O 3.26 -0.70 -0.40; O -1.30 -3.19 0.08; O 2.46 0.91 2.24", "imaginary_wavenumber_cm⁻¹": 281}, "end": {"hydrogen_is": "a hydroxyl", "hydrogen": [{"nearest_O_Å": 0.985, "next_O_Å": 1.69, "between_those_O_Å": 2.66, "nearest_O's_metals": "Ga at 1.89 Å (5 O), In at 2.13 Å (6 O)", "Bader_charge_e": 0.61}]}, "end_over_the_start_eV": {"r²SCAN": 0.57, "HSE06": 0.54, "DD-PBE0": 0.52, "HISS": 0.45, "HSE06, relaxed": 0.53}, "barrier_eV": {"r²SCAN": 0.77, "HSE06": 0.74, "DD-PBE0": 0.73, "HISS": 0.71, "HSE06, relaxed": 0.73}, "barrier's_range_across_methods": {"eV": 0.06, "percent_of_their_mean": 8}, "zero-point_change_eV": -0.09, "rates": {"100 °C": {"prefactor_THz": 110.0, "log10_of_the_rate_per_second": {"r²SCAN": 3.7, "HSE06": 4.1, "DD-PBE0": 4.2, "HISS": 4.4, "HSE06, relaxed": 4.2}, "range_in_decades": 0.8, "H's_rate_over_D's": 3.0}, "250 °C": {"prefactor_THz": 48.0, "log10_of_the_rate_per_second": {"r²SCAN": 6.3, "HSE06": 6.6, "DD-PBE0": 6.6, "HISS": 6.8, "HSE06, relaxed": 6.7}, "range_in_decades": 0.5, "H's_rate_over_D's": 2.2}, "400 °C": {"prefactor_THz": 29.0, "log10_of_the_rate_per_second": {"r²SCAN": 7.7, "HSE06": 8.0, "DD-PBE0": 8.0, "HISS": 8.1, "HSE06, relaxed": 8.0}, "range_in_decades": 0.4, "H's_rate_over_D's": 1.9}}}, {"hop": "the proton moves to another O", "saddles_on_the_way": 2, "H_moves_Å": [2.64], "film's_change": {"furthest_move": "Zn by 1.70 Å", "move_over_0.5_Å": "2 Zn", "bonds_broken": "2 Zn–O", "bonds_made": "2 Zn–O"}, "saddle": {"its_unstable_mode_moves_most": "H", "hydrogen": [{"nearest_O_Å": 1.225, "next_O_Å": 1.24, "between_those_O_Å": 2.43, "nearest_O's_metals": "In at 2.12 Å (5 O), In at 2.18 Å (6 O), In at 2.32 Å (7 O)", "Bader_charge_e": 0.6}], "atoms_within_3.5_Å_of_the_moving_H_xyz": "H 0.00 0.00 0.00; O 0.33 -1.18 -0.04; O -0.73 1.00 0.04; In -1.81 -0.85 -0.88; Zn 0.80 2.29 -0.33; Zn -1.20 0.71 2.03; In 1.28 -1.48 1.83; O 0.54 0.27 2.71; O -2.28 -0.85 1.37; O 2.32 1.55 0.86; O -0.89 -0.35 -2.80; O 1.60 1.55 -2.08; Ga 0.76 0.24 -3.13; In 1.43 -2.72 -1.12; O 1.83 -1.19 -2.48", "imaginary_wavenumber_cm⁻¹": 1074}, "end": {"hydrogen_is": "a hydroxyl", "hydrogen": [{"nearest_O_Å": 0.97, "next_O_Å": 2.45, "between_those_O_Å": 2.84, "nearest_O's_metals": "In at 2.17 Å (5 O), In at 2.22 Å (6 O), In at 2.38 Å (7 O)", "Bader_charge_e": 0.57}]}, "end_over_the_start_eV": {"r²SCAN": 0.48, "HSE06": 0.46, "DD-PBE0": 0.45, "HISS": 0.45, "HSE06, relaxed": 0.46}, "barrier_eV": {"r²SCAN": 1.0, "HSE06": 1.01, "DD-PBE0": 1.02, "HISS": 1.07, "HSE06, relaxed": 1.01}, "barrier's_range_across_methods": {"eV": 0.07, "percent_of_their_mean": 7}, "zero-point_change_eV": -0.13, "other_saddles_that_slow_it": [{"over_r²SCAN's_highest_eV": {"r²SCAN": -0.13, "HSE06": -0.17, "DD-PBE0": -0.19, "HISS": -0.26}, "imaginary_wavenumber_cm⁻¹": 94, "zero-point_change_eV": -0.01, "prefactor_THz": {"100 °C": 5.3, "250 °C": 5.4, "400 °C": 5.4}}], "rates": {"100 °C": {"prefactor_THz": 470.0, "log10_of_the_rate_per_second": {"r²SCAN": 0.8, "HSE06": 0.9, "DD-PBE0": 0.9, "HISS": 0.3, "HSE06, relaxed": 0.8}, "range_in_decades": 0.6, "H's_rate_over_D's": 2.8}, "250 °C": {"prefactor_THz": 120.0, "log10_of_the_rate_per_second": {"r²SCAN": 4.1, "HSE06": 4.2, "DD-PBE0": 4.2, "HISS": 3.8, "HSE06, relaxed": 4.1}, "range_in_decades": 0.4, "H's_rate_over_D's": 2.1}, "400 °C": {"prefactor_THz": 57.0, "log10_of_the_rate_per_second": {"r²SCAN": 6.0, "HSE06": 6.0, "DD-PBE0": 6.0, "HISS": 5.7, "HSE06, relaxed": 6.0}, "range_in_decades": 0.3, "H's_rate_over_D's": 1.8}}, "notes": ["Its rates, and H's over D's (in r²SCAN), count the other saddle given too, while the barrier and the prefactor beside them are those of r²SCAN's highest alone. A height over it is from single points at both saddles, as the search left them, with spin tested only at a narrow gap. Relaxed HSE06 takes HSE06's."]}, {"hop": "the proton moves to another O", "saddles_on_the_way": 2, "H_moves_Å": [3.7], "film's_change": {"furthest_move": "Zn by 1.70 Å", "move_over_0.5_Å": "2 Zn", "bonds_broken": "3 Zn–O", "bonds_made": "2 Zn–O"}, "saddle": {"its_unstable_mode_moves_most": "H", "hydrogen": [{"nearest_O_Å": 1.161, "next_O_Å": 1.3, "between_those_O_Å": 2.45, "nearest_O's_metals": "Ga at 1.97 Å (4 O), Ga at 2.03 Å (5 O), Zn at 2.12 Å (5 O)", "Bader_charge_e": 0.6}], "atoms_within_3.5_Å_of_the_moving_H_xyz": "H 0.00 0.00 0.00; O 0.34 1.02 -0.43; O -0.51 -0.99 0.68; Zn 2.14 0.27 0.41; In -2.22 0.31 0.37; Ga -0.75 1.66 -1.94; Ga 0.38 2.53 0.92; O 2.44 -0.84 -1.26; O -1.44 2.15 1.46; O -2.46 -1.18 -1.21; Zn -0.34 -1.42 2.61; O -0.33 0.20 -3.04; O 2.02 1.89 1.46; O -2.32 1.87 -1.02; In -0.80 -3.15 0.05; O -0.13 -2.63 -1.93; O -0.56 0.46 3.28; Ga 1.55 -2.15 -2.27", "imaginary_wavenumber_cm⁻¹": 755}, "end": {"hydrogen_is": "a hydroxyl", "hydrogen": [{"nearest_O_Å": 0.969, "next_O_Å": 2.21, "between_those_O_Å": 3.09, "nearest_O's_metals": "Ga at 1.95 Å (4 O), Ga at 2.08 Å (5 O), In at 2.41 Å (6 O)", "Bader_charge_e": 0.59}]}, "end_over_the_start_eV": {"r²SCAN": 0.44, "HSE06": 0.42, "DD-PBE0": 0.4, "HISS": 0.34, "HSE06, relaxed": 0.42}, "barrier_eV": {"r²SCAN": 1.06, "HSE06": 1.02, "DD-PBE0": 1.02, "HISS": 1.04, "HSE06, relaxed": 1.02}, "barrier's_range_across_methods": {"eV": 0.04, "percent_of_their_mean": 4}, "zero-point_change_eV": -0.09, "rates": {"100 °C": {"prefactor_THz": 110.0, "log10_of_the_rate_per_second": {"r²SCAN": -0.3, "HSE06": 0.3, "DD-PBE0": 0.3, "HISS": 0.0, "HSE06, relaxed": 0.3}, "range_in_decades": 0.6, "H's_rate_over_D's": 4.2}, "250 °C": {"prefactor_THz": 38.0, "log10_of_the_rate_per_second": {"r²SCAN": 3.4, "HSE06": 3.8, "DD-PBE0": 3.8, "HISS": 3.6, "HSE06, relaxed": 3.8}, "range_in_decades": 0.4, "H's_rate_over_D's": 2.8}, "400 °C": {"prefactor_THz": 22.0, "log10_of_the_rate_per_second": {"r²SCAN": 5.4, "HSE06": 5.7, "DD-PBE0": 5.7, "HISS": 5.6, "HSE06, relaxed": 5.7}, "range_in_decades": 0.3, "H's_rate_over_D's": 2.3}}}]}, {"charge": "−1", "start": {"hydrogen_is": "H on metal", "hydrogen": [{"nearest_O_Å": 2.654, "its_metals": "Zn at 1.74 Å (4 O), Zn at 1.96 Å (5 O), In at 2.44 Å (5 O)", "Bader_charge_e": -0.5}]}, "search": "43 relaxations at neighbouring places, 13 NEBs and 19 saddles", "ionising": "It can give electrons to the conduction band, as it becomes a hydroxyl. In r²SCAN the lowest such way found has its top 1.51 eV over the start. That is only an upper bound, and has no rate, since the band lies well over its true edge at this k-point.", "hops": [{"hop": "H moves among the metals", "saddles_on_the_way": 1, "H_moves_Å": [2.22], "film's_change": {"furthest_move": "O by 2.32 Å", "move_over_0.5_Å": "6 O and 1 Ga", "bonds_broken": "2 In–O, 3 Ga–O and 4 Zn–O", "bonds_made": "2 In–O, 2 Ga–O and 3 Zn–O"}, "saddle": {"its_unstable_mode_moves_most": "O", "hydrogen": [{"nearest_O_Å": 2.324, "its_metals": "Zn at 1.62 Å (4 O), Ga at 1.96 Å (4 O), Zn at 2.01 Å (5 O)", "Bader_charge_e": -0.45}], "moving_O's_metals": "Zn at 1.94 Å (5 O), In at 2.03 Å (6 O), In at 2.09 Å (6 O)", "atoms_within_3.5_Å_of_the_moving_O_xyz": "O 0.00 0.00 0.00; Zn 0.53 -0.24 1.85; In -0.93 1.64 -0.73; In 0.10 -1.95 -0.74; H 1.98 0.98 1.20; O -0.55 -2.00 1.51; O -1.58 0.30 -2.29; Zn 2.62 1.27 -0.26; O -2.38 0.54 1.66; Ga -2.33 -1.41 1.23; O 1.19 2.42 -1.34; O 0.21 1.76 2.48; O -2.18 -2.16 -0.60; O 0.78 -1.31 -2.74; O 2.07 -2.43 -0.05", "imaginary_wavenumber_cm⁻¹": 68}, "end": {"hydrogen_is": "H on metal", "hydrogen": [{"nearest_O_Å": 2.471, "its_metals": "Zn at 1.62 Å (3 O), Ga at 1.87 Å (4 O)", "Bader_charge_e": -0.44}]}, "end_over_the_start_eV": {"r²SCAN": 1.1, "HSE06": 1.22, "DD-PBE0": 1.27, "HISS": 1.42, "HSE06, relaxed": 1.21}, "barrier_eV": {"r²SCAN": 1.27, "HSE06": 1.34, "DD-PBE0": 1.38, "HISS": 1.52, "HSE06, relaxed": 1.34}, "barrier's_range_across_methods": {"eV": 0.25, "percent_of_their_mean": 18}, "zero-point_change_eV": -0.01, "rates": {"100 °C": {"prefactor_THz": 22.0, "log10_of_the_rate_per_second": {"r²SCAN": -3.9, "HSE06": -4.7, "DD-PBE0": -5.3, "HISS": -7.2, "HSE06, relaxed": -4.8}, "range_in_decades": 3.3, "H's_rate_over_D's": 0.7}, "250 °C": {"prefactor_THz": 26.0, "log10_of_the_rate_per_second": {"r²SCAN": 1.1, "HSE06": 0.5, "DD-PBE0": 0.1, "HISS": -1.2, "HSE06, relaxed": 0.5}, "range_in_decades": 2.4, "H's_rate_over_D's": 0.8}, "400 °C": {"prefactor_THz": 28.0, "log10_of_the_rate_per_second": {"r²SCAN": 3.9, "HSE06": 3.4, "DD-PBE0": 3.1, "HISS": 2.1, "HSE06, relaxed": 3.4}, "range_in_decades": 1.8, "H's_rate_over_D's": 0.9}}}, {"hop": "H moves among the metals", "saddles_on_the_way": 1, "H_moves_Å": [3.68], "film's_change": {"furthest_move": "O by 2.49 Å", "move_over_0.5_Å": "2 O, 1 Zn and 1 Ga", "bonds_broken": "1 In–O, 2 Ga–O and 2 Zn–O", "bonds_made": "1 In–O, 2 Ga–O and 1 Zn–O"}, "saddle": {"its_unstable_mode_moves_most": "H", "hydrogen": [{"nearest_O_Å": 2.351, "its_metals": "Zn at 1.62 Å (4 O)", "Bader_charge_e": -0.39}], "atoms_within_3.5_Å_of_the_moving_H_xyz": "H 0.00 0.00 0.00; Zn -0.08 1.60 -0.24; O -0.70 -2.24 0.02; O 1.74 1.29 1.07; O -2.38 0.65 0.05; O 0.81 1.14 -2.13; In 0.35 -1.87 1.75; O -0.35 -0.13 2.70; Zn -2.09 0.30 1.95; In -2.44 -1.33 -0.74; Zn 2.25 -0.16 -1.81; Ga 1.00 1.11 2.67; Ga -0.07 -0.22 -3.06; O 0.99 -1.66 -2.40; O -1.75 -0.74 -2.73", "imaginary_wavenumber_cm⁻¹": 116}, "end": {"hydrogen_is": "H on metal", "hydrogen": [{"nearest_O_Å": 2.372, "its_metals": "Zn at 1.63 Å (4 O), In at 1.89 Å (5 O)", "Bader_charge_e": -0.43}]}, "end_over_the_start_eV": {"r²SCAN": 0.25, "HSE06": 0.33, "DD-PBE0": 0.36, "HISS": 0.47, "HSE06, relaxed": 0.34}, "barrier_eV": {"r²SCAN": 1.51, "HSE06": 1.59, "DD-PBE0": 1.61, "HISS": 1.68, "HSE06, relaxed": 1.57}, "barrier's_range_across_methods": {"eV": 0.17, "percent_of_their_mean": 11}, "zero-point_change_eV": -0.03, "rates": {"100 °C": {"prefactor_THz": 210.0, "log10_of_the_rate_per_second": {"HSE06": -7.1, "DD-PBE0": -7.4, "HISS": -8.4, "HSE06, relaxed": -6.9}, "range_in_decades": 1.5, "H's_rate_over_D's": 1.0}, "250 °C": {"prefactor_THz": 230.0, "log10_of_the_rate_per_second": {"HSE06": -0.9, "DD-PBE0": -1.1, "HISS": -1.8, "HSE06, relaxed": -0.8}, "range_in_decades": 1.1, "H's_rate_over_D's": 1.0}, "400 °C": {"prefactor_THz": 240.0, "log10_of_the_rate_per_second": {"HSE06": 2.5, "DD-PBE0": 2.3, "HISS": 1.8, "HSE06, relaxed": 2.6}, "range_in_decades": 0.8, "H's_rate_over_D's": 1.0}}, "notes": ["At the saddle, in r²SCAN, the highest filled level lies over the conduction edge or within 0.3 eV of it, so in a larger cell the band may take its electrons."]}]}], "note_on_the_runs": "A run of rough relaxations has up to four, with the time of all and the steps of the longest.", "run_times": ["rough r²SCAN relaxations of a search, in our DFT code, 17 runs (175 atoms): 169 to 2,486 s each on 4 vCPUs (AMD EPYC, Intel Xeon).", "rough r²SCAN bands, with their saddles and descents, in our DFT code, 40 runs (175 atoms): 270 to 8,639 s each on 4 vCPUs (AMD EPYC, Intel Xeon).", "r²SCAN saddle search and single point, in our DFT code, 6 runs (175 atoms): 266 to 442 s each on 8 vCPUs (AMD EPYC).", "single points in HSE06, DD-PBE0, HISS, with the search for lower states, in our DFT code, 10 runs (175 atoms): 42 to 120 s each on one H100.", "HSE06 saddle search and single point, in our DFT code, 5 runs (175 atoms): 31 to 38 s each on one H100.", "r²SCAN relaxation and single point, in our DFT code, 5 runs (175 atoms): 153 to 398 s each on 8 vCPUs (AMD EPYC).", "HSE06 relaxation and single point, in our DFT code, 5 runs (175 atoms): 24 to 26 s each on one H100.", "the whole cell's rough r²SCAN force constants, by finite differences, in our DFT code, 9 runs (175 atoms): 188 to 273 s each on one H100.", "single points in r²SCAN, HSE06, DD-PBE0, HISS, with the search for lower states, in our DFT code, 4 runs (175 atoms): 42 to 60 s each on one H100."]}